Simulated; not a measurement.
{"formula": "Ca3Al3SbSi2O14", "space_group": "P321", "property": "surface energy and band edges", "of": {"face": "(2 0 -2 1)", "terminations": ["half a plane of O, with Al at 0.38 Å beneath it as cut", "O, with half a plane of O at 0.20 Å, O at 0.41 Å and CaSi at 0.89 Å beneath it as cut"]}, "method": {"name": "r²SCAN on a slab", "program": "dft"}, "notes": ["The cut isn't flat, but goes round some atoms.", "The cut breaks 10.4 Ca–O (2.38 to 2.85 Å), 3.1 Al–O (1.76 to 1.77 Å), 2.1 Sb–O (1.97 Å) and 1.0 Si–O (1.64 Å) bonds per nm², for the two new faces together.", "The slab's two sides differ, so its energy and stress are their means, and any pair of numbers is in the order of the terminations.", "The slab is bare and stoichiometric. A learned potential (PET-OMat) chose its cut.", "The values leave out spin–orbit coupling.", "The remaining notes are on the crystal's structure and ground state.", "The gap in r²SCAN is typically 20 to 30% too narrow, by our tests."], "caution": "Some of these results are doubtful; see the notes after them.", "values": {"mean_surface_energy_J_per_m2": null, "ionisation_energy_eV": null, "electron_affinity_eV": null}, "structure": {"cell": {"a": 8.019, "c": 4.92}, "sites": [["Ca", "3e", 0.4254, 0, 0], ["Al", "3f", 0.7441, 0, 0.5], ["Sb", "1a", 0, 0, 0], ["Si", "2d", "1/3", "2/3", 0.4586], ["O", "2d", "1/3", "2/3", 0.7836], ["O", "6g", 0.0928, 0.227, 0.7608], ["O", "6g", 0.1562, 0.6849, 0.323]], "relaxed_in": "r²SCAN", "starting_structure": "a calculated one from the Materials Cloud three-dimensional crystals database, as copied in the data set Massive Atomic Diversity", "slab": {"atoms": 138, "thickness_A": 17.0, "surface_cell": {"a": 8.02, "b": 12.69, "gamma": 108.4}}}, "ground_state": {"method": "r²SCAN", "program": "dft", "energy_above_hull_meV_per_atom": 3, "magnetic_order": "none"}, "notes_on_the_results": {"notes": ["As cut, the slab has an electric field inside, from a polar cut or from charge that passes between its sides, and it wasn't relaxed. Another termination of this face needn't have one. Such a field tilts a slab's levels, and makes its energy depend on its thickness. So its figures are unreliable, and none is given as a value."], "on_the_method": {"known_error": "None applies, since it gives no value."}}, "run_times": {"this_property": ["The learned potential PET-OMat, first guess at the structure, which DFT may not use (23 atoms): 11 s on 4 vCPUs (Intel Xeon).", "The learned potential PET-OMat, screening and relaxations of candidate slabs, 5 runs (at most 128 atoms): from 95 s (1 face) to 9.8 min (13 faces) on 16 vCPUs, summing to 19 min.", "r²SCAN relaxation in a fixed cell (46 atoms, 8 k-points, cell with vacuum, 7 steps): 73 s on 4 vCPUs (Intel Xeon 6975P-C).", "r²SCAN relaxation in a fixed cell, 3 runs (cell with vacuum): from 50 s (69 atoms, 8 k-points, 7 steps) to 2.2 min (138 atoms, 4 k-points, 8 steps) on 16 vCPUs (AMD EPYC), summing to 4.6 min.", "r²SCAN single point, 10 runs: from 21 s (23 atoms, 72 k-points) to 4.9 min (23 atoms, 714 k-points) on 4 vCPUs, summing to 17 min.", "r²SCAN single point, 19 runs: from 38 s (69 atoms, 15 k-points, cell with vacuum) to 8.4 min (138 atoms, 36 k-points, cell with vacuum) on 16 vCPUs (AMD EPYC), summing to 72 min.", "r²SCAN single point with band energies, 2 runs (cell with vacuum): 1.9 min (69 atoms, 15 k-points, bands at 22 k-points) and 4.3 min (138 atoms, 9 k-points, bands at 14 k-points) on 16 vCPUs (AMD EPYC).", "r²SCAN single point with band energies, 2 runs (23 atoms, 36 k-points, bands at 1 k-point): 14 s each on 4 vCPUs (AMD EPYC).", "HSE06 single point with band energies (23 atoms, 36 k-points, bands at 3 k-points): 38 s on 16 vCPUs (Intel Xeon).", "HSE06 single point (46 atoms, 6 k-points, cell with vacuum): 10 min on 16 vCPUs (AMD EPYC).", "Together these used 31 vCPU-hours.", "These runs were for 8 cuts of its faces together."]}}